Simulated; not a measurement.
{"formula": "MgNb2O6", "space_group": "Pbcn", "property": "relaxed structure and ground state", "method": {"name": "PBE", "program": "dft", "in_general": "The crystal is relaxed with density functional theory in a plane-wave PAW code, using PBE, a GGA functional, with spin. DFT starts from a learned potential's guess (PET-MAD or PET-OMat) where that lies near the starting structure, and from the starting structure too where the guess goes far. A few collinear magnetic orders are tried wherever a moment survives, and the relaxation keeps the starting symmetry unless such an order lowers it. All this is at 0 K, for perfectly ordered crystals, without zero-point energy, spin–orbit coupling, a Hubbard U or long-range dispersion forces."}, "values": {"volume_Å3_per_atom": 11.68, "density_g_per_cm3": 4.84, "formation_energy_eV_per_atom": -2.731, "band_gap_eV": 3.64, "least_direct_gap_eV": 3.64, "magnetic_order": "none"}, "structure": {"cell": {"a": 14.331, "b": 5.79, "c": 5.067}, "sites": [["Mg", "4c", 0, 0.1662, 0.25], ["Nb", "8d", 0.1601, 0.3175, 0.746], ["O", "8d", 0.0794, 0.1177, 0.5919], ["O", "8d", 0.0966, 0.3951, 0.0689], ["O", "8d", 0.2446, 0.3724, 0.4178]], "relaxed_in": "PBE", "starting_structure": "a measured one from the Crystallography Open Database", "before_relaxation": {"space_group": "Pbcn", "cell": {"a": 14.188, "b": 5.7, "c": 5.033}, "sites": [["Mg", "4c", 0, 0.1688, 0.25], ["Nb", "8d", 0.1599, 0.3181, 0.7462], ["O", "8d", 0.0796, 0.1163, 0.5923], ["O", "8d", 0.0955, 0.3944, 0.0679], ["O", "8d", 0.244, 0.3778, 0.4167]]}}, "measured": ["Measured at an unlisted temperature: a = 14.188 Å, b = 5.700 Å and c = 5.033 Å (Pagola et al., Journal of Solid State Chemistry, 1997; COD 9012222). The relaxed volume is 3.3% larger. In the measured cell, the relaxed fractional coordinates put every atom within 0.04 Å of its measured place."], "notes_on_the_results": {"notes": ["Relaxed MgNb₂O₆: space group Pbcn, 36 atoms in the primitive cell, 11.68 Å³ per atom, 4.84 g/cm³", "Neighbours: Mg has 6 O (2 at 2.09, 2 at 2.13 and 2 at 2.15 Å) [MgO₆ octahedron, angles 80 to 103°]. Nb has 6 O at 1.81 to 2.33 Å [NbO₆ octahedron, uneven bonds, angles 75 to 106°]. O1 has 1 Nb at 1.81 Å and 2 Mg at 2.09 and 2.15 Å. O2 has 2 Nb at 1.93 and 2.10 Å and 1 Mg at 2.13 Å. O3 has 3 Nb (1 at 1.96, 1 at 2.08 and 1 at 2.33 Å, the nearest two 132° apart). The shortest Mg–Mg distance is 3.18 Å, Nb–Nb 3.30 Å and Mg–Nb 3.51 Å.", "Formation energy: −2.731 eV per atom, from hcp Mg (space group P6_3/mmc), bcc Nb (space group Im-3m) and O₂ molecules.", "Magnetism: no moments survive from a start with parallel spins.", "Band gap (PBE): 3.64 eV, direct, at Γ."]}, "run_times": {"this_calculation": ["The learned potential PET-MAD, first guess at the structure, which DFT may not use (36 atoms): 94 s on 4 vCPUs (AMD EPYC).", "PBE single point, 2 runs (36 atoms): 22 s (24 k-points, spin-polarised) and 36 s (100 k-points) on 4 vCPUs (AMD EPYC).", "PBE relaxation (36 atoms, 24 k-points, 6 steps): 27 s on 16 vCPUs (Intel Xeon).", "PBE single point with band energies (36 atoms, 24 k-points, bands at 47 k-points): 15 s on 16 vCPUs (Intel Xeon).", "PBE single point with band energies (36 atoms, 24 k-points, bands at 19 k-points): 25 s on 4 vCPUs (AMD EPYC).", "Together these used 23 vCPU-minutes."]}}